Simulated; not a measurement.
{"formula": "Fr2Fe3F8", "space_group": "C2/m", "property": "band gap", "method": {"name": "HSE06, without phonons or spin–orbit coupling, but for the values that name the coupling", "program": "dft", "known_error": "In our tests on 44 magnetic insulators of 3d metals, HSE06 missed the measured gap, mostly an edge of absorption, by 0.7 eV on average, and was usually too wide."}, "notes": ["The least direct gap is taken within one spin.", "Excitations within a partly filled d shell can absorb light far below this gap.", "That is with the moments along c, and is only an estimate, since a magnet's band edges may be other states in the two methods.", "Coordinates of k are in the reciprocal axes of the conventional cell.", "The remaining notes are on the crystal's structure and ground state.", "Nearly all the compounds of Fr from which the hull is built are copies of like elements' compounds, so a missing competing phase is likelier than usual.", "r²SCAN+U can choose the wrong magnetic order, or give one to a crystal that really has none."], "caution": "The crystal's structure or ground state is in some doubt; see the notes after the results.", "values": {"band_gap_eV": 2.9, "gap_type": "between opposite spins", "valence_top_at": "zone-boundary point k = (1, 0, −0.5)", "conduction_bottom_at": "Γ", "least_direct_gap_eV": 3.1, "least_direct_gap_at": "Γ", "band_gap_with_spin_orbit_eV": 2.9, "sizes_of_the_largest_moments_within_atomic_spheres_μB": {"Fe": 3.5}}, "structure": {"cell": {"a": 14.117, "b": 6.651, "c": 5.549, "beta": 108.65}, "sites": [["Fr", "4i", 0.279, 0, 0.8131], ["Fe", "2a", 0, 0, 0], ["Fe", "4h", 0, 0.256, 0.5], ["F", "4i", 0.0801, 0, 0.3981], ["F", "4i", 0.4059, 0, 0.4918], ["F", "8j", 0.0789, 0.2098, 0.8688]], "relaxed_in": "r²SCAN+U (U = 2.5 eV on Fe)", "starting_structure": "a guess, made by putting other elements into a known structure and scaling its cell"}, "ground_state": {"method": "r²SCAN+U", "program": "dft", "energy_above_hull_meV_per_atom": 32, "band_gap_eV": 2.4, "band_gap_with_spin_orbit_eV": 2.4, "magnetic_order": "ferromagnetic", "kind_of_order_is_decided_in_this_method": false}, "notes_on_the_results": {"notes": ["The valence top is in the minority spin, and the conduction bottom in the other.", "Spin–orbit coupling doesn't change the gap in r²SCAN+U on this structure, and so is taken not to change HSE06's.", "The remaining notes are on the crystal's structure and ground state.", "The magnetic order is undecided, since the lowest states are too close to rank with confidence."]}, "run_times": {"this_property": ["HSE06 single point with band energies (13 atoms, 32 k-points, bands at 3 k-points, spin-polarised): 43 s on 32 vCPUs (Intel Xeon)."]}}